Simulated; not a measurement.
{"formula": "Ti5Ta2Pd", "space_group": "Fmm2", "property": "orbital make-up of the electronic states", "method": {"name": "r²SCAN, with Löwdin's projections of the states", "program": "our DFT code", "known_error": "In our tests on 61 crystals, our DFT code and VASP agreed within 0.05 eV on a centre and 1 point on a share nine times in ten, but another choice of orbitals often changes a share by 10 to 60% of itself, and typically moves a centre by 0.1 eV, or by 0.3 for an early metal's d and 0.7 for a metal's p."}, "notes": ["Our DFT code projects the states on free atoms' orbitals, made orthogonal by Löwdin's method, and our own script averages over energy, so counts and shares are approximate.", "A shell's centre is the mean energy of the middle 80% of its filled states, over all its element's atoms, and its marks are the means around their 10% and 90% points. Its count includes its share of the bonds, so a formally empty shell has one too.", "Energies are from the Fermi level, and states are counted down to −12 eV, or −17 for Ti 3d and Ta 5d. A shell may have gaps between its marks, so its centre is a mean and needn't be a level. Weight in a distant band can pull a mark far out, and the centre too.", "Densities of states are of both spins, and are converged to about 5%, except beside narrow peaks and in dips. Those at the Fermi level are averaged over about 0.1 eV, so beside a steep edge they take in its tail.", "The rest of the states lies in shells that aren't named, such as most elements' outer s, or in no orbital, as between the atoms. Most metals' empty p shells aren't projected on, so their neighbours' counts and shares take in part of that weight.", "These states are calculated without spin–orbit coupling, which would split Ta 5d."], "caution": "The crystal's structure or ground state is in some doubt; see the notes after the results.", "values": {"filled_shells": {"Ti 3d": {"electrons_per_atom": 2.9, "centre_eV": -1.35, "lower_mark_eV": -3.4, "upper_mark_eV": -0.2}, "Ta 5d": {"electrons_per_atom": 4.3, "centre_eV": -1.53, "lower_mark_eV": -3.4, "upper_mark_eV": -0.3}, "Pd 4d": {"electrons_per_atom": 9.1, "centre_eV": -3.88, "lower_mark_eV": -4.4, "upper_mark_eV": -2.6}}, "states_at_the_fermi_level_per_eV_per_atom": 1.09, "mean_states_per_eV_per_atom_in_ranges_from_the_fermi_level": {"−1.5 to 0 eV": 1.29, "−0.3 to 0 eV": 1.29, "0 to 0.3 eV": 1.18, "0 to 1.5 eV": 1.05}, "shares_at_the_fermi_level_percent": {"Ti 3d": 59, "Ta 5d": 24, "Pd 4d": 2, "the rest": 15}, "states_at_the_fermi_level_per_eV_per_atom_of_its_element": {"Ti 3d": 1.03, "Ta 5d": 1.04, "Pd 4d": 0.14}}, "structure": {"cell": {"a": 6.432, "b": 9.084, "c": 9.189}, "sites": [["Ti", "4a", 0, 0, 0], ["Ti", "8b", 0.25, 0.25, 0.0303], ["Ti", "8d", 0.2418, 0, 0.2706], ["Ta", "8c", 0, 0.2398, 0.7856], ["Pd", "4a", 0, 0, 0.5261]], "relaxed_in": "r²SCAN", "starting_structure": "a calculated one from the Alexandria database"}, "ground_state": {"method": "r²SCAN", "program": "our DFT code", "energy_above_hull_meV_per_atom": 104, "magnetic_order": "ferromagnetic", "kind_of_order_is_decided_in_this_method": false}, "notes_on_the_results": {"notes": ["Within 1.5 eV of the Fermi level the density of states, per eV and atom and averaged over about 0.1 eV, is highest (1.78) at −0.90 eV. It stays above half of that from −1.23 to +0.78 eV. Within 1.5 eV of the Fermi level it is lowest (0.37) at +1.40 eV.", "The remaining notes are on the crystal's structure and ground state.", "The magnetic order is undecided, since the lowest states are too close to rank with confidence. DFT often gives a metal weak moments that the real one lacks, so this one's may not be real."]}, "run_times": {"this_property": ["Our DFT code, r²SCAN single point with density of states (8 atoms, 8×8×8 k-mesh, 15×15×15 k-mesh for the density of states, spin-polarised): 3.5 min on 16 vCPUs (Intel Xeon)."]}}